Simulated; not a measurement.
{"formula": "IrIn3", "space_group": "P4_2/mnm", "property": "Bader charges", "method": {"name": "r²SCAN, with Bader's analysis of the density", "program": "our DFT code", "known_error": "In our tests on over 100 crystals, our DFT code's and VASP's mean charges of an element differed by 0.01 e in the median, and by about 0.3 e at most, in perchlorates, where our DFT code's match a calculation with all the electrons."}, "notes": ["Sites are numbered by element in the order of the structure's list, and are given only where an element's atoms differ by 0.05 e or more.", "A Bader charge is not an oxidation state: in a salt it's usually smaller, and in an alloy it also counts how the atoms share the space.", "Our own script averages the atoms' charges, and gives any maximum of the density on a bond between two like atoms of a non-metal or metalloid to those atoms.", "Electrons between the atoms, as in an electride, count as an atom's unless the density has a maximum there.", "The values leave out spin–orbit coupling."], "values": {"mean_charges_e": {"Ir": -1.22, "In": 0.41}, "charges_of_unlike_sites_e": {"In1": 0.36, "In2": 0.43}, "mean_basin_volumes_Å3": {"Ir": 22.6, "In": 22.4}}, "structure": {"cell": {"a": 7.037, "c": 7.265}, "sites": [["Ir", "4f", 0.158, 0.158, 0], ["In", "4c", 0, 0.5, 0], ["In", "8j", 0.35, 0.35, 0.2574]], "relaxed_in": "r²SCAN", "starting_structure": "a calculated one from the Materials Project"}, "ground_state": {"method": "r²SCAN", "program": "our DFT code", "energy_above_hull_meV_per_atom": 0, "magnetic_order": "none"}, "run_times": {"this_property": ["Our DFT code, r²SCAN single point with Bader charges (16 atoms, 250 k-points): 72 s on 4 vCPUs (Intel Xeon)."]}}